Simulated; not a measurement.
{"formula": "MnCr2S4", "space_group": "C2/m", "property": "refractive index and optical absorption", "method": {"name": "r²SCAN by independent particles, moved to HSE06's gap, without excitons, local fields, phonons or spin–orbit coupling", "program": "dft", "known_error": "We have no test on magnets, and in our tests on 54 other crystals with direct gaps over 1.2 eV, it missed the refractive index measured below the gap by 3% on average."}, "notes": ["In a magnet one shift for all transitions is crude, and those within an ion's own shell, which colour many such crystals, are missing.", "HSE06 can open a false gap in a magnetic chalcogenide, pnictide or intermetallic compound of V, Cr, Fe, Co or Ni that is really a metal, or make a real gap far too wide: in one of our tests three times the measured one.", "The onsets share the error of HSE06's gap. In our tests on 44 magnetic insulators of 3d metals, HSE06 missed the measured gap, mostly an edge of absorption, by 0.7 eV on average, and was usually too wide.", "The remaining notes are on the crystal's structure and ground state.", "A real form can lie above another if it is made at high pressure or temperature. DFT can also misrank two forms, as r²SCAN puts rutile above anatase, and hcp Co above bcc.", "r²SCAN can choose the wrong magnetic order, or give one to a crystal that really has none."], "caution": "Some of these results are doubtful; see the notes after them.", "values": {"refractive_index_at_long_wavelengths": 2.98, "electronic_permittivity": 8.87, "refractive_index_at_589_nm": 3.53, "refractive_index_at_589_nm_by_polarisation": {"at 45° from c": 3.32, "at 17° from a": 3.55, "along b": 3.7}, "birefringence_at_long_wavelengths": 0.143, "birefringence_at_589_nm": 0.382, "abbe_number": null, "onset_of_direct_absorption_at_1_per_μm_eV": 2.2, "onset_above_band_gap_eV": 0.33, "onset_of_direct_absorption_at_10_per_μm_eV": 2.4, "direct_absorption_at_589_nm_per_μm": 0.38, "efficiency_of_an_ideal_solar_cell_0.5_μm_thick_by_direct_absorption_percent": 16.7}, "structure": {"cell": {"a": 13.149, "b": 3.504, "c": 5.971, "beta": 117.55}, "sites": [["Mn", "2a", 0, 0, 0], ["Cr", "4i", 0.2571, 0, 0.2411], ["S", "4i", 0.1299, 0, 0.7982], ["S", "4i", 0.3597, 0, 0.6995]], "relaxed_in": "r²SCAN", "starting_structure": "a calculated one from the Materials Project"}, "ground_state": {"method": "r²SCAN", "program": "dft", "energy_above_hull_meV_per_atom": 32, "magnetic_order": "antiferromagnetic"}, "notes_on_the_results": {"notes": ["Every transition is moved up by 0.94 eV, which makes the least direct gap 1.94 eV, as in HSE06. The band gap in HSE06 is 1.87 eV, and without phonons nothing is absorbed between the two.", "The transition across r²SCAN's least direct gap is forbidden or nearly so: its Kane energy 2|p|²/m is under 0.01 eV. The first transition at that point whose mean Kane energy is 1 eV or more lies 1.04 eV higher.", "Some polarisation reaches 1 per μm at 2.16 eV, and at 2.38 eV all of them do, a spread of 0.22 eV. The first polarisation lies at 12° from a and the last perpendicular to the ab plane, 77° apart.", "Up to 9 eV, the mean ε₂, smoothed, has peaks of 10 at 3.5 eV and 10 at 4.8 eV.", "Light of 589 nm lies above the direct gap, so the index there is the real part of a complex one, which we haven't tested and which can change fast with the wavelength. The mean index rises by 0.4408 from 656 to 486 nm, for an Abbe number of 5.7, which doesn't count, since the crystal absorbs at or near those wavelengths.", "Sunlight (AM1.5G) offers 17.7 mA/cm² above the band gap of 1.87 eV, of which a film 500 nm thick on a mirror, with no reflection at its front, absorbs 11.6 by direct transitions. With only the radiative loss of a perfect absorber with that gap, a film's efficiency would be 16.7%.", "The remaining notes are on the crystal's structure and ground state.", "The crystal lies 32 meV per atom above another structure of this formula, a measured one (COD 9012044) in space group Fd-3m.", "Without a U, the gap in r²SCAN of a compound with moments on an open d shell can be several times too narrow."]}, "run_times": {"this_property": ["HSE06 single point with band energies (14 atoms, 36 k-points, bands at 4 k-points, spin-polarised): 41 s on 16 vCPUs (AMD EPYC).", "r²SCAN single point with independent-particle optics, 2 runs (14 atoms, 240 k-points, spin-polarised): 24 s (1 k-point for the optics, 50 empty bands) and 6.3 min (80 empty bands) on 16 vCPUs (AMD EPYC).", "Together these used 2.0 vCPU-hours."]}}